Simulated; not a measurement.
{"formula": "Cs2Na3TlO4", "space_group": "P2_1/c", "property": "refractive index and optical absorption", "method": {"name": "r²SCAN by independent particles, moved to HSE06's gap, without excitons, local fields, phonons or spin–orbit coupling", "program": "dft", "known_error": "In our tests on 54 crystals with direct gaps over 1.2 eV, it missed the refractive index measured below the gap by 3% on average, while Abbe numbers were about a quarter too high, and absorption near the edge was often only half the measured."}, "notes": ["If p, d or f levels of Tl form a band edge, spin–orbit coupling mixes them, which can brighten a weak or forbidden transition, though not one that parity forbids, and can shrink the spread between polarisations.", "The onsets share the error of HSE06's gap. In our tests on 150 semiconductors to which it gave 1 to 4 eV, HSE06 missed the measured gap by 0.3 eV on average, and was up to about 1 eV too narrow in ionic ones.", "The remaining notes are on the crystal's structure and ground state.", "The gap in r²SCAN is typically 20 to 30% too narrow, by our tests."], "values": {"refractive_index_at_long_wavelengths": 1.87, "electronic_permittivity": 3.48, "refractive_index_at_589_nm": 1.95, "refractive_index_at_589_nm_by_polarisation": {"at 26° from a": 1.94, "along b": 1.94, "at 47° from c": 1.97}, "birefringence_at_long_wavelengths": 0.029, "birefringence_at_589_nm": 0.032, "abbe_number": 11, "onset_of_direct_absorption_at_1_per_μm_eV": 2.97, "onset_above_band_gap_eV": 0.04, "onset_of_direct_absorption_at_10_per_μm_eV": 3.46, "direct_absorption_at_589_nm_per_μm": 0, "efficiency_of_an_ideal_solar_cell_0.5_μm_thick_by_direct_absorption_percent": 4.9}, "structure": {"cell": {"a": 6.409, "b": 10.152, "c": 12.618, "beta": 111.15}, "sites": [["Cs", "4e", 0.216, 0.23, 0.1085], ["Cs", "4e", 0.2182, 0.002, 0.8641], ["Na", "4e", 0.1143, 0.7436, 0.198], ["Na", "4e", 0.1373, 0.0073, 0.4315], ["Na", "4e", 0.4089, 0.5254, 0.7945], ["Tl", "4e", 0.4022, 0.7199, 0.0631], ["O", "4e", 0.2357, 0.5586, 0.123], ["O", "4e", 0.2479, 0.1772, 0.3456], ["O", "4e", 0.2753, 0.5985, 0.6085], ["O", "4e", 0.2744, 0.6902, 0.8805]], "relaxed_in": "r²SCAN", "starting_structure": "a calculated one from the Materials Project"}, "ground_state": {"method": "r²SCAN", "program": "dft", "energy_above_hull_meV_per_atom": 0, "magnetic_order": "none"}, "notes_on_the_results": {"notes": ["Every transition is moved up by 0.89 eV, which makes the least direct gap 2.93 eV, as in HSE06. That is also its band gap.", "The transition across r²SCAN's least direct gap, at Γ, is weak: its Kane energy 2|p|²/m is 0.99 eV, as a mean over polarisations. That is summed over the 2 transitions within about 0.03 eV of the lowest. The first transition at that point whose mean Kane energy is 1 eV or more lies 0.10 eV higher.", "Some polarisation reaches 1 per μm at 2.93 eV, and at 3.04 eV all of them do, a spread of 0.11 eV. The first polarisation lies at 22° from c and the last along b, 90° apart.", "Up to 10 eV, the mean ε₂, smoothed by 0.1 eV, has peaks of 3.5 at 4.2 eV, 2.2 at 5.9 eV and 3.0 at 7.2 eV.", "Sunlight (AM1.5G) offers 2.3 mA/cm² above the band gap of 2.93 eV, of which a film 500 nm thick on a mirror, with no reflection at its front, absorbs 2.0. With only the radiative loss of a perfect absorber with that gap, a film's efficiency would be 4.9%."]}, "run_times": {"this_property": ["HSE06 single point with band energies (40 atoms, 12 k-points, bands at 6 k-points): 36 s on 32 vCPUs (AMD EPYC).", "r²SCAN single point with independent-particle optics (40 atoms, 24 k-points, 12-point k-mesh for the optics, 312 bands, k·p interpolation between the k-points): 54 s on 16 vCPUs (AMD EPYC).", "r²SCAN single point with independent-particle optics (40 atoms, 24 k-points, 1 k-point for the optics, 63 empty bands): 23 s on 16 vCPUs (AMD EPYC).", "Together these used 40 vCPU-minutes."]}}